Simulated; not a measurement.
{"formula": "K3NaVCl6", "space_group": "R-3c", "property": "Bader charges", "method": {"name": "r²SCAN+U+rVV10 (U = 1 eV on V), with Bader's analysis of the density", "program": "our DFT code", "known_error": "In our tests on over 100 crystals, our DFT code's and VASP's mean charges of an element differed by 0.01 e in the median, and by about 0.3 e at most, in perchlorates, where our DFT code's match a calculation with all the electrons."}, "notes": ["A Bader charge is not an oxidation state: in a salt it's usually smaller, and in an alloy it also counts how the atoms share the space.", "Our own script averages the atoms' charges, and gives any maximum of the density on a bond between two like atoms of a non-metal or metalloid to those atoms.", "The remaining notes are on the crystal's structure and ground state.", "In our tests on five chlorides and bromides, the gap in r²SCAN with a U was up to 1.5 eV too narrow.", "r²SCAN+U+rVV10 can choose the wrong magnetic order, or give one to a crystal that really has none."], "values": {"mean_charges_e": {"K": 0.86, "Na": 0.88, "V": 1.43, "Cl": -0.82}, "mean_basin_volumes_Å3": {"K": 20.4, "Na": 9.5, "V": 11.3, "Cl": 32.3}}, "structure": {"cell": {"a": 11.872, "c": 13.723}, "sites": [["K", "18e", 0.3786, 0, 0.25], ["Na", "6a", 0, 0, 0.25], ["V", "6b", 0, 0, 0], ["Cl", "36f", 0.028, 0.1819, 0.391]], "relaxed_in": "r²SCAN+U+rVV10 (U = 1 eV on V)", "starting_structure": "a guess, made by putting other elements into another crystal's structure, and relaxing or resizing it with learned potentials"}, "ground_state": {"method": "r²SCAN+U+rVV10", "program": "our DFT code", "energy_above_hull_meV_per_atom": 0, "magnetic_order": "antiferromagnetic"}, "run_times": {"this_property": ["Our DFT code, r²SCAN+U+rVV10 single point with Bader charges (22 atoms, 108 k-points, spin-polarised): 61 s on 16 vCPUs (Intel Xeon)."]}}